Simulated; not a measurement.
{"formula": "CsAg2BiS3", "space_group": "P2_1/c", "property": "electric field gradients and quadrupole couplings", "method": {"name": "r²SCAN+rVV10", "program": "dft", "known_error": "In our tests on 74 crystals, 83 quadrupole couplings of various elements lay typically 10% from the measured ones, and within 25% four times in five, though small ones can be far off."}, "notes": ["The gradients are for atoms at rest. Vzz is the tensor's principal value of largest size. A coupling is the size of eQVzz/h, for the isotope's tabulated quadrupole moment Q (Stone, IAEA, INDC(NDS)-0833, 2021, and for Bi arXiv:2503.19488). A site's number counts its element's sites in the structure's order. The gradients are calculated with harder PAW data than usual, which can change the gradients at elements other than Bi by about a tenth.", "Spin–orbit coupling is left out, which can move the gradients at and beside Bi. In our tests it moved some heavy elements' by next to nothing, and Bi's in Bi₂Se₃ by over half.", "The remaining notes are on the crystal's structure and ground state.", "r²SCAN+rVV10 puts Cu's and Ag's filled d levels too high, so such a compound's gap is typically 0.6 to 1.1 eV too narrow, and can close.", "With spin–orbit coupling a gap in r²SCAN+rVV10 is usually too narrow, so it needn't be nearer the real one than the gap without."], "caution": "Some of these results are doubtful; see the notes after them.", "structure": {"cell": {"a": 13.335, "b": 8.1, "c": 6.882, "beta": 99.57}, "sites": [["Cs", "4e", 0.1765, 0.1185, 0.318], ["Ag", "4e", 0.0861, 0.7468, 0.5308], ["Ag", "4e", 0.2646, 0.6419, 0.3505], ["Bi", "4e", 0.4972, 0.1296, 0.7538], ["S", "4e", 0.0866, 0.5443, 0.2771], ["S", "4e", 0.3759, 0.6378, 0.0482], ["S", "4e", 0.3783, 0.1243, 0.0446]], "relaxed_in": "r²SCAN+rVV10", "starting_structure": "a measured one from the Crystallography Open Database"}, "values": {"sites": {"Cs": {"Vzz_1e21_V_per_m2": -8.49, "asymmetry": 0.64, "isotope": "133Cs", "quadrupole_coupling_size_MHz": 0.704, "highest_NQR_line_MHz": 0.144}, "Ag1": {"Vzz_1e21_V_per_m2": -22.7, "asymmetry": 0.17}, "Ag2": {"Vzz_1e21_V_per_m2": -11.1, "asymmetry": 0.44}, "Bi": {"Vzz_1e21_V_per_m2": 4.8, "asymmetry": 0.63, "Vzz_axis": "at 35° to its shortest bond (to S)", "isotope": "209Bi", "quadrupole_coupling_size_MHz": 49.0, "highest_NQR_line_MHz": 7.89}, "S1": {"Vzz_1e21_V_per_m2": -4.52, "asymmetry": 0.79, "isotope": "33S", "quadrupole_coupling_size_MHz": 7.58, "highest_NQR_line_MHz": 4.16}, "S2": {"Vzz_1e21_V_per_m2": 1.08, "asymmetry": 0.97, "isotope": "33S", "quadrupole_coupling_size_MHz": 1.81, "highest_NQR_line_MHz": 1.04}, "S3": {"Vzz_1e21_V_per_m2": -2.6, "asymmetry": 0.8, "isotope": "33S", "quadrupole_coupling_size_MHz": 4.36, "highest_NQR_line_MHz": 2.4}}}, "ground_state": {"method": "r²SCAN+rVV10", "program": "dft", "energy_above_hull_meV_per_atom": 0, "magnetic_order": "none"}, "notes_on_the_results": {"notes": ["By Löwdin's projections, Bi's p orbital along the axis of Vzz holds 0.70 electrons, and the two across it 0.73 each on average. These counts move charge from anions to cations, so they compare only between sites with like neighbours, and to about 0.03 electron. In our tests an imbalance of under 0.2 electron followed the gradient poorly.", "Where the asymmetry is near 1, Vzz's sign and axis say little.", "The remaining notes are on the crystal's structure and ground state.", "The ground state's band edges weren't searched for again with spin–orbit coupling, so its gap with that may be too wide."]}, "run_times": {"this_property": ["r²SCAN+rVV10 single point with electric field gradients (28 atoms, 60 k-points, 800 eV cutoff): 79 s on 16 vCPUs (AMD EPYC).", "r²SCAN+rVV10 single point (28 atoms, 60 k-points): 39 s on 16 vCPUs (AMD EPYC).", "Together these used 31 vCPU-minutes."]}}